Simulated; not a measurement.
{"formula": "Mg6Ir2Pd", "space_group": "P-3m1", "property": "electric field gradients and quadrupole couplings", "method": {"name": "r²SCAN", "program": "our DFT code", "known_error": "These runs use's own PAW data, which differ from the ground state's."}, "notes": ["The gradients are for atoms at rest. Vzz is the tensor's principal value of largest size. A coupling is the size of eQVzz/h, for the isotope's tabulated quadrupole moment Q (Stone, IAEA, INDC(NDS)-0833, 2021). A site's number counts its element's sites in the structure's order.", "Spin–orbit coupling is left out, which can move the gradients at and beside Ir. In our tests it moved some heavy elements' by next to nothing, and Bi's in Bi₂Se₃ by over half."], "caution": "Some of these results are doubtful; see the notes after them.", "structure": {"cell": {"a": 4.518, "c": 8.427}, "sites": [["Mg", "2c", 0, 0, 0.3], ["Mg", "2d", "1/3", "2/3", 0.0928], ["Mg", "2d", "1/3", "2/3", 0.4328], ["Ir", "2d", "1/3", "2/3", 0.7561], ["Pd", "1a", 0, 0, 0]], "relaxed_in": "r²SCAN", "starting_structure": "a calculated one from the Alexandria database"}, "values": {"sites": {"Mg1": {"Vzz_1e21_V_per_m2": 1.81, "asymmetry": 0.0, "isotope": "25Mg", "quadrupole_coupling_size_MHz": 8.73, "highest_NQR_line_MHz": 2.62}, "Mg2": {"Vzz_1e21_V_per_m2": 0.42, "asymmetry": 0.0, "isotope": "25Mg", "quadrupole_coupling_size_MHz": 2.03, "highest_NQR_line_MHz": 0.609}, "Mg3": {"Vzz_1e21_V_per_m2": -1.4, "asymmetry": 0.0, "isotope": "25Mg", "quadrupole_coupling_size_MHz": 6.72, "highest_NQR_line_MHz": 2.02}, "Ir": {"Vzz_1e21_V_per_m2": -3.62, "asymmetry": 0.0, "Vzz_axis": "along c (towards a neighbouring Mg)", "isotope": "191Ir", "quadrupole_coupling_size_MHz": 71.5, "highest_NQR_line_MHz": 35.7}, "Pd": {"Vzz_1e21_V_per_m2": 1.54, "asymmetry": 0.0, "isotope": "105Pd", "quadrupole_coupling_size_MHz": 24.6, "highest_NQR_line_MHz": 7.39}}}, "ground_state": {"method": "r²SCAN", "program": "our DFT code", "energy_above_hull_meV_per_atom": 24, "magnetic_order": "none"}, "notes_on_the_results": {"notes": ["By Löwdin's projections in our DFT code, Ir's d orbitals hold 8.77 electrons, and dxy + dx²−y² − (dxz + dyz)/2 − dz² is +0.04, with z along the axis of Vzz. These counts move charge from anions to cations, so they compare only between sites with like neighbours, and to about 0.03 electron. A positive imbalance makes Vzz more positive, but uneven p orbitals, which aren't counted, often outweigh it.", "The gradient at Pd is what is left of large parts that cancel. In our repeats of gradients over 0.3 × 10²¹ V/m² that passed our other checks, our DFT code's and VASP's sizes differed by over a quarter at 3 of 36 sites of Pd.", "The gradient at Ir is less sure than the known error says.", "At Mg1, Mg2, Mg3 and Pd, a coarser mesh of k-points may change the gradient by up to a quarter, or by 0.04 × 10²¹ V/m² where it is small."]}, "run_times": {"this_property": ["Our DFT code, r²SCAN single point with electric field gradients (9 atoms, 3,087 k-points): 56 s on 4 vCPUs (Intel Xeon).", "Our DFT code, r²SCAN single point with electric field gradients on a coarser k-mesh as a check (9 atoms, 1,536 k-points): 62 s on 4 vCPUs (Intel Xeon).", "Our DFT code, r²SCAN single point (9 atoms, 726 k-points): 29 s on 4 vCPUs (Intel Xeon).", "Together these used 9.8 vCPU-minutes."]}}